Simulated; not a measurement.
{"formula": "Y2Cu2Zn", "space_group": "Immm", "property": "Bader charges", "method": {"name": "r²SCAN, with Bader's analysis of the density", "program": "our DFT code", "known_error": "In our tests on over 100 crystals, our DFT code's and VASP's mean charges of an element differed by 0.01 e in the median, and by about 0.3 e at most, in perchlorates, where our DFT code's match a calculation with all the electrons."}, "notes": ["A Bader charge is not an oxidation state: in a salt it's usually smaller, and in an alloy it also counts how the atoms share the space.", "Our own script averages the atoms' charges, and gives any maximum of the density on a bond between two like atoms of a non-metal or metalloid to those atoms.", "Electrons between the atoms, as in an electride, count as an atom's unless the density has a maximum there."], "caution": "The crystal's structure or ground state is in some doubt; see the notes after the results.", "structure": {"cell": {"a": 4.229, "b": 5.519, "c": 8.373}, "sites": [["Y", "4i", 0, 0, 0.2964], ["Cu", "4g", 0, 0.2719, 0], ["Zn", "2b", 0, 0.5, 0.5]], "relaxed_in": "r²SCAN", "starting_structure": "a calculated one from the Alexandria database"}, "values": {"mean_charges_e": {"Y": 1.51, "Cu": -1.11, "Zn": -0.8}, "mean_basin_volumes_Å3": {"Y": 17.1, "Cu": 20.9, "Zn": 21.8}}, "ground_state": {"method": "r²SCAN", "program": "our DFT code", "energy_above_hull_meV_per_atom": 23, "magnetic_order": "ferromagnetic", "kind_of_order_is_decided_in_this_method": false}, "notes_on_the_results": {"notes": ["The remaining notes are on the crystal's structure and ground state.", "Learned potentials relaxed some other structures of this formula and put them higher, and DFT didn't calculate them, so one may still be lower.", "The magnetic order is undecided, since the lowest states are too close to rank with confidence. DFT often gives a metal weak moments that the real one lacks, so this one's may not be real."]}, "run_times": {"this_property": ["Our DFT code, r²SCAN single point with Bader charges (5 atoms, 864 k-points, spin-polarised): 78 s on 4 vCPUs (AMD EPYC)."]}}